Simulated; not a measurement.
{"formula": "HoCo2Ge2", "space_group": "I4/mmm", "property": "surface energy and work function", "of": {"face": "(1 0 1)", "terminations": ["Ho, with Co at 0.92 Å beneath it as cut", "Co, with Ge at 0.44 Å beneath it as cut"]}, "method": {"name": "r²SCAN on a slab", "program": "our DFT code", "known_error": "In our r²SCAN tests on four faces of Fe and Ni, work functions were 0.25 to 1.0 eV too low, and Fe's mean surface energy matched measurement; other magnets' are untested."}, "notes": ["The slab was started in the crystal's magnetic order, and no other was tried at the face.", "The surface stress is rough: in our test on one face of a metal, it went from 0.8 to 1.9 N/m with the mesh and the thickness.", "The moments are sizes, for each element's outermost atoms, however deep those lie. Each is within a sphere whose radius is about 0.4 of its atom's shortest bond, so a change in that bond at the face changes the value by that alone.", "The slab's two sides differ, so its energy and stress are their means, and any pair of numbers is in the order of the terminations.", "The slab is bare and stoichiometric. A learned potential (PET-OMat) chose its cut and starting positions, from which r²SCAN relaxed it, with its middle held. A reconstruction may have been missed, and no other thickness was tried.", "The remaining notes are on the crystal's structure and ground state.", "Ho is calculated as trivalent, with its 4f electrons held in the core, so their moment and levels are left out. Its PAW file is pslibrary's, regenerated with an added f projector that was set by agreement with VASP.", "r²SCAN can give a metal moments that are too large, or that the real one lacks, and can choose the wrong order."], "caution": "Some of these results are doubtful; see the notes after them.", "values": {"mean_surface_energy_J_per_m2": 1.87, "work_function_eV": [2.78, 4.67], "mean_tensile_surface_stress_averaged_over_directions_N_per_m": 0.3, "outer_atoms_move_out_from_slab_middle_A": [{"Ho": -0.28}, {"Co": -0.29}], "moment_within_spheres_of_topmost_atoms_μB": [{"Co": 1.01}, {"Co": 1.6}], "their_moment_within_spheres_in_the_crystal_μB": [{"Co": 0.88}, {"Co": 0.88}]}, "structure": {"cell": {"a": 3.984, "c": 9.814}, "sites": [["Ho", "2a", 0, 0, 0], ["Co", "4d", 0, 0.5, 0.25], ["Ge", "4e", 0, 0, 0.3703]], "relaxed_in": "r²SCAN", "starting_structure": "a calculated one from the Materials Project", "slab": {"atoms": 30, "thickness_A": 11.1, "surface_cell": {"a": 5.64, "b": 7.97, "gamma": 69.8}}}, "ground_state": {"method": "r²SCAN", "program": "our DFT code", "energy_above_hull_meV_per_atom": 0, "magnetic_order_without_4f_moments": "antiferromagnetic"}, "notes_on_the_results": {"notes": ["The cut breaks 19.0 Ho–Co (3.16 Å), 19.0 Ho–Ge (3.06 to 3.12 Å), 9.5 Co–Co (2.79 to 2.85 Å) and 9.5 Co–Ge (2.32 Å) bonds per nm², for the two new faces together.", "Another cut of this face, which the learned potential puts about as low or lower, wasn't calculated to the end or failed a check.", "The remaining notes are on the crystal's structure and ground state.", "In its magnetic order, a distortion strains the crystal by up to 1.1%, which is averaged out in the structure that is given."]}, "run_times": {"this_property": ["The learned potential PET-OMat, first guess at the structure, which DFT may not use (10 atoms): 10 s on 4 vCPUs (AMD EPYC).", "The learned potential PET-OMat, screening and relaxations of candidate slabs, 3 runs (at most 96 atoms): from 63 s (1 face) to 4.1 min (12 faces) on 16 vCPUs (AMD EPYC), summing to 6.4 min.", "Our DFT code, r²SCAN relaxation in a fixed cell, 5 runs (spin-polarised, cell with vacuum): from 4.0 min (30 atoms, 49 k-points, 5 steps) to 17 min (60 atoms, 20 k-points, 8 steps) on 16 vCPUs (Intel Xeon), summing to 41 min.", "Our DFT code, r²SCAN single point, 10 runs (spin-polarised): from 88 s (10 atoms, 1,400 k-points) to 6.5 min (60 atoms, 50 k-points, cell with vacuum) on 16 vCPUs (Intel Xeon), summing to 36 min.", "Together these used 22 vCPU-hours.", "These runs were for 5 cuts of its faces together."]}}